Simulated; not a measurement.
{"formula": "LaNi2", "space_group": "Fd-3m", "property": "phonon-limited electrical resistivity", "method": {"name": "Harmonic phonons and their coupling to the electrons by linear response in r²SCAN, without spin–orbit coupling, and then the Boltzmann equation, whose result our own script scales to the converged plasma energy", "program": "dft", "known_error": "In our tests it gave 0.35 to 1.6 times the measured resistivities of 37 compounds, and typically 0.85 times."}, "notes": ["The mesh of phonons stands for a supercell 13 Å wide. The electrons' smearing of 0.4 eV, with which the phonons were calculated, can hide a weak charge-density wave. For the sums over the Fermi surface, the phonons and their coupling were interpolated onto a much denser mesh.", "The wire is a square one along an edge of the cubic cell, whose walls scatter every electron diffusely. Wires in other directions may differ: in our two tests on cubic metals, they gave up to 7% more in NiAl, and about twice as much in ReO₃.", "In our tests on 20 superconductors, λ in r²SCAN was typically 1.5 times the value inferred from experiment."], "caution": "Some of these results are doubtful; see the notes after them.", "structure": {"origin_choice": 2, "cell": {"a": 7.311}, "sites": [["La", "8a", 0.125, 0.125, 0.125], ["Ni", "16d", 0.5, 0.5, 0.5]], "relaxed_in": "r²SCAN", "starting_structure": "a calculated one from the Materials Project"}, "values": {"resistivity_300K_microohm_cm": 33, "resistivity_rise_300K_percent_per_K": 0.35, "resistivity_77K_microohm_cm": 6.8, "resistivity_of_8nm_wire_along_best_of_three_axes_300K_microohm_cm": 43, "current_weighted_mean_free_path_300K_nm": 5.0, "drude_lifetime_300K_fs": 11, "electronic_thermal_conductivity_by_wiedemann_franz_300K_W_per_m_K": 22, "plasma_energy_eV": 3.7, "root_mean_square_fermi_speed_1e6_m_per_s": 0.43, "states_of_both_spins_at_fermi_level_per_eV_per_atom": 0.46, "electron_phonon_coupling_lambda": 0.36, "transport_electron_phonon_coupling": 0.39, "phonon_energy_below_which_half_of_the_transport_coupling_lies_meV": 8.6, "phonon_energy_below_which_half_of_the_resistivity_at_77K_lies_meV": 4.8}, "ground_state": {"method": "r²SCAN", "program": "dft", "energy_above_hull_meV_per_atom": 25, "magnetic_order": "none"}, "notes_on_the_results": {"notes": ["The density of states is averaged over much less than 0.1 eV, and a mean over that range differs from it.", "In μΩ cm, the resistivity is 1207 times the transport coupling, λ_tr, over the square of the plasma energy in eV, times 0.98 for how fully 300 K excites the phonons, and times 0.96 for the rest: the current favours the states that scatter least, and the bands change within kT of the Fermi level. The rise with temperature and the value at 77 K are by Ziman's formula, which at 77 K lay 10 to 80% above the full Boltzmann equation in our tests.", "The mean free path isn't scaled to the converged plasma energy, and its convergence with the mesh for the Fermi surface wasn't checked. With an eighth of the points on the mesh for the Fermi surface, the resistivity comes out 7% higher, and the wire's differs by 3%. That is usually mostly the coarser mesh's own error, and no error bar. The full mesh's density of states is within 3% of the converged one. The phonons' own mesh wasn't refined. At q = (0.5, 0.5, 0.5) in the reciprocal axes of the cell that is given, where a distortion would double the primitive cell, the phonons are merely interpolated, so an instability there could be missed."]}, "run_times": {"this_property": ["r²SCAN single point, 2 runs (6 atoms): 4 s (5×5×5 k-mesh) and 6 s (1,024 k-points) on 4 vCPUs (AMD EPYC).", "r²SCAN relaxation (6 atoms, 7×7×7 k-mesh, 2 steps): 6 s on 4 vCPUs (AMD EPYC).", "r²SCAN DFPT electron–phonon coupling with its ground state, Boltzmann resistivity and Eliashberg equations (6 atoms, 432 k-points, 16-point q-mesh, 8,192-point fine k- and q-mesh): 32 min on 16 vCPUs (AMD EPYC).", "Together these used 8.4 vCPU-hours."]}}